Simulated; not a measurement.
{"formula": "SrEu(OH)2Br2", "space_group": "Cm", "property": "magnetic ordering temperature, exchange couplings and magnons", "method": {"name": "r²SCAN+U (U = 5.4 eV on Eu) linear response, with a classical Monte Carlo", "program": "The DFT code and UppASD 6.0.2", "known_error": "It gave 0.5 to 2.9 times the measured one, and came within a quarter for none."}, "notes": ["These values belong to the calculated collinear order, which may well not be the real one, and another order would have others.", "The spins are turned slightly, with all the electrons free to relax, and the energy is mapped on E = −Σ J e·e over pairs of unit vectors, so a positive J favours parallel spins.", "The Curie–Weiss temperature is much rougher than an ordering temperature, and can have the wrong sign where couplings compete.", "A coupling's neighbours are the number of such pairs that an atom of its first site has, on average.", "With the same couplings, quantum spins S would have mean-field and Curie–Weiss temperatures (S + 1)/S times as large as these classical ones.", "The model leaves out the spins' dipolar energy, which matters where they order at a few kelvin.", "With a U the couplings and magnons may still be too strong. Classical spins order too low, which can hide that in the temperature.", "The remaining notes are on the crystal's structure and ground state.", "r²SCAN can make the volume of a compound of divalent Eu 5% too small.", "r²SCAN puts europium's filled 4f states too high, so the real gap may be much wider than r²SCAN's.", "r²SCAN can choose the wrong magnetic order, or give one to a crystal that really has none."], "caution": "The crystal's structure or ground state is in some doubt; see the notes after the results.", "values": {"curie_temperature_K": 1.7, "mean_field_temperature_K": 2.8, "curie_weiss_temperature_K": 2.8, "model_keeps_the_order": true, "magnon_bandwidth_meV": 0.35, "spin_wave_stiffness_meV_Å2": 0.66, "exchange_stiffness_pJ_per_m": 0.01, "mean_spins_with_what_they_induce_μB": {"Eu": 7.0}, "chief_couplings": [{"pair": "Eu–Eu", "distance_Å": 4.04, "neighbours": 2, "J_meV": 0.23}, {"pair": "Eu–Eu", "distance_Å": 6.12, "neighbours": 4, "J_meV": 0.06}]}, "structure": {"cell": {"a": 11.56, "b": 4.043, "c": 7.532, "beta": 119.14}, "sites": [["Sr", "2a", 0, 0, 0], ["Eu", "2a", 0.3599, 0, 0.4991], ["O", "2a", 0.375, 0, 0.8338], ["O", "2a", 0.9844, 0, 0.661], ["H", "2a", 0.0605, 0, 0.6405], ["H", "2a", 0.2971, 0, 0.8496], ["Br", "2a", 0.6069, 0, 0.4086], ["Br", "2a", 0.7537, 0, 0.0946]], "relaxed_in": "r²SCAN", "starting_structure": "a calculated one from the Open Quantum Materials Database"}, "ground_state": {"method": "r²SCAN", "program": "dft", "energy_above_hull_meV_per_atom": 9, "magnetic_order": "ferromagnetic", "kind_of_order_is_decided_in_this_method": false}, "notes_on_the_results": {"notes": ["Europium's couplings are weak, so they can be sensitive to the PAW data, to the U, and to the orbitals on which that acts, which here are orthogonalised pseudo-atomic ones.", "In this calculation it is an insulator.", "All of one atom's couplings add up to: Eu +0.73 meV. The model fades them out between 7 and 14 Å, and each sum is of the faded ones, though the chief couplings are given whole.", "In the model this order is stable against every small turn, so no spiral, canting or other order lies lower.", "The magnons are from linear spin-wave theory without anisotropy. Their stiffness is the geometric mean of three principal values that run from 0.19 to 1.3 meV Å².", "The response is on a k-mesh of 135 points, with a smearing of 0.05 eV.", "The remaining notes are on the crystal's structure and ground state.", "The magnetic order is undecided, since the lowest states are too close to rank with confidence.", "The gap depends on the order: in r²SCAN and on the same k-points, another state, with opposed spins and no net moment, has a gap that is 0.09 eV wider."]}, "run_times": {"this_property": ["r²SCAN+U single point (8 atoms, 108 k-points, spin-polarised, light settings): 23 s on 4 vCPUs (Intel Xeon).", "r²SCAN+U single point with exchange couplings (8 atoms, 135 k-points, spin-polarised): 8.1 min on 4 vCPUs (Intel Xeon).", "UppASD, classical Heisenberg Monte Carlo temperature scan with the model's ground state and spin waves (1 spin and 35 couplings per cell, supercells of some thousands of spins): 98 s on 2 vCPUs (AMD EPYC).", "Together these used 37 vCPU-minutes."]}}